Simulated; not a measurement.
{"formula": "Mg2Rh9Ir", "space_group": "P4/mmm", "property": "orbital make-up of the electronic states", "method": {"name": "r²SCAN, with Löwdin's projections of the states", "program": "our DFT code", "known_error": "In our tests on 61 crystals, our DFT code and VASP agreed within 0.05 eV on a centre and 1 point on a share nine times in ten, but another choice of orbitals often changes a share by 10 to 60% of itself, and typically moves a centre by 0.1 eV, or by 0.3 for an early metal's d and 0.7 for a metal's p."}, "notes": ["Our DFT code projects the states on free atoms' orbitals, made orthogonal by Löwdin's method, and our own script averages over energy, so counts and shares are approximate.", "A shell's centre is the mean energy of the middle 80% of its filled states, over all its element's atoms, and its marks are the means around their 10% and 90% points. Its count includes its share of the bonds, so a formally empty shell has one too.", "Energies are from the Fermi level, and states are counted down to −12 eV. A shell may have gaps between its marks, so its centre is a mean and needn't be a level. Weight in a distant band can pull a mark far out, and the centre too.", "Densities of states are of both spins, and are converged to about 5%, except beside narrow peaks and in dips. Those at the Fermi level are averaged over about 0.1 eV, so beside a steep edge they take in its tail.", "The rest of the states lies in shells that aren't named, such as most elements' outer s, or in no orbital, as between the atoms. Most metals' empty p shells aren't projected on, so their neighbours' counts and shares take in part of that weight.", "These states are calculated without spin–orbit coupling, which would split Ir 5d."], "structure": {"cell": {"a": 3.818, "c": 11.603}, "sites": [["Mg", "2g", 0, 0, 0.334], ["Rh", "1c", 0.5, 0.5, 0], ["Rh", "2e", 0, 0.5, 0.5], ["Rh", "2h", 0.5, 0.5, 0.3309], ["Rh", "4i", 0, 0.5, 0.161], ["Ir", "1a", 0, 0, 0]], "relaxed_in": "r²SCAN", "starting_structure": "a calculated one from the Alexandria database"}, "values": {"filled_shells": {"Rh 4d": {"electrons_per_atom": 8.3, "centre_eV": -2.7, "lower_mark_eV": -5.1, "upper_mark_eV": -0.6}, "Ir 5d": {"electrons_per_atom": 7.8, "centre_eV": -3.78, "lower_mark_eV": -5.9, "upper_mark_eV": -0.8}}, "states_at_the_fermi_level_per_eV_per_atom": 1.02, "mean_states_per_eV_per_atom_in_ranges_from_the_fermi_level": {"−1.5 to 0 eV": 1.38, "−0.3 to 0 eV": 1.06, "0 to 0.3 eV": 0.97, "0 to 1.5 eV": 0.81}, "shares_at_the_fermi_level_percent": {"Rh 4d": 79, "Ir 5d": 10, "the rest": 11}, "states_at_the_fermi_level_per_eV_per_atom_of_its_element": {"Rh 4d": 1.07, "Ir 5d": 1.22}}, "ground_state": {"method": "r²SCAN", "program": "our DFT code", "energy_above_hull_meV_per_atom": 64, "magnetic_order": "none"}, "notes_on_the_results": {"notes": ["Within 1.5 eV of the Fermi level the density of states, per eV and atom and averaged over about 0.1 eV, is highest (1.83) at −1.00 eV. Within 1.5 eV of the Fermi level it is lowest (0.37) at +1.35 eV."]}, "run_times": {"this_property": ["Our DFT code, r²SCAN single point with density of states (12 atoms, 243 k-points, 1,734-point k-mesh for the density of states): 12 s on 16 vCPUs (AMD EPYC)."]}}